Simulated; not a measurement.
{"formula": "Al17O21N3", "space_group": "P1", "property": "band gap under pressure", "method": {"name": "r²SCAN, from cells of slightly less and more volume with the shape and atoms relaxed, at 0 K", "program": "dft", "known_error": "In our tests of r²SCAN on nine mostly stiff crystals without moments, the gap's dE/d ln V was on average 1.0 eV from the measured one and its dE/dP 7 meV per GPa, though a soft crystal's error per GPa can be many times that."}, "notes": ["The remaining notes are on the crystal's structure and ground state.", "The gap in r²SCAN is typically 20 to 30% too narrow, by our tests."], "values": {"gap_slope_with_pressure_meV_per_GPa": 41.1, "gap_slope_with_log_volume_eV": -9.13, "least_direct_gap_slope_with_log_volume_eV": -9.02, "hydrostatic_bulk_modulus_GPa": 222}, "structure": {"cell": {"a": 5.656, "b": 7.923, "c": 9.643, "alpha": 66.24, "beta": 73, "gamma": 89.6}, "sites": [["Al", "1a", 0, 0, 0], ["Al", "1a", 0.0035, 0.9971, 0.5058], ["Al", "1a", 0.0824, 0.7012, 0.8335], ["Al", "1a", 0.1705, 0.1707, 0.6706], ["Al", "1a", 0.1809, 0.6571, 0.1637], ["Al", "1a", 0.2632, 0.6252, 0.5082], ["Al", "1a", 0.3358, 0.3366, 0.8489], ["Al", "1a", 0.3517, 0.3309, 0.3306], ["Al", "1a", 0.419, 0.0327, 0.1677], ["Al", "1a", 0.5026, 0.9963, 0.5072], ["Al", "1a", 0.5951, 0.9652, 0.8413], ["Al", "1a", 0.6521, 0.6619, 0.6833], ["Al", "1a", 0.6692, 0.6589, 0.1627], ["Al", "1a", 0.744, 0.3687, 0.505], ["Al", "1a", 0.8243, 0.3295, 0.8465], ["Al", "1a", 0.8287, 0.8228, 0.3447], ["Al", "1a", 0.9233, 0.294, 0.1779], ["O", "1a", 0.0096, 0.2475, 0.0021], ["O", "1a", 0.0145, 0.2391, 0.5029], ["O", "1a", 0.1456, 0.904, 0.1723], ["O", "1a", 0.1682, 0.4164, 0.1891], ["O", "1a", 0.1678, 0.4046, 0.6833], ["O", "1a", 0.1694, 0.9242, 0.6612], ["O", "1a", 0.3206, 0.089, 0.843], ["O", "1a", 0.3272, 0.0814, 0.3427], ["O", "1a", 0.338, 0.5754, 0.8327], ["O", "1a", 0.3429, 0.5828, 0.3256], ["O", "1a", 0.4944, 0.7577, 0.0202], ["O", "1a", 0.504, 0.2407, 0.9958], ["O", "1a", 0.6619, 0.4175, 0.6837], ["O", "1a", 0.6679, 0.4205, 0.1813], ["O", "1a", 0.6804, 0.9111, 0.6662], ["O", "1a", 0.6897, 0.9046, 0.1726], ["O", "1a", 0.8415, 0.0676, 0.3468], ["O", "1a", 0.8399, 0.5764, 0.8219], ["O", "1a", 0.8477, 0.5951, 0.326], ["O", "1a", 0.9982, 0.7589, 0.5003], ["O", "1a", 1.0001, 0.7455, 0.0138], ["N", "1a", 0.4823, 0.2355, 0.5063], ["N", "1a", 0.5239, 0.7585, 0.506], ["N", "1a", 0.8615, 0.0944, 0.8359]], "relaxed_in": "r²SCAN", "starting_structure": "a calculated one from the Materials Project"}, "ground_state": {"method": "r²SCAN", "program": "dft", "energy_above_hull_meV_per_atom": 52, "band_gap_eV": 4.98, "magnetic_order": "none"}, "notes_on_the_results": {"notes": ["With 2% less and more volume (steps of 0.02 in ln V), and the shape and atoms relaxed, the pressure changes by +4.62 and −4.27 GPa, which is a bulk modulus of 222 GPa. Each 1% of volume changes a by 0.32%, b by 0.32% and c by 0.36%, and the angles too.", "The r²SCAN gap changes by +184 meV when squeezed and by −181 meV when stretched, so dE/d ln V is −9.13 eV and dE/dP is 41.1 meV per GPa.", "The least direct gap changes by +182 meV when squeezed and by −179 meV when stretched, so its dE/d ln V is −9.02 eV and its dE/dP is 40.6 meV per GPa."]}, "run_times": {"this_property": ["r²SCAN relaxation in a fixed cell, 9 runs (41 atoms, 112 k-points): from 44 s (2 steps) to 92 s (4 steps) on 16 vCPUs (AMD EPYC), summing to 11 min.", "r²SCAN single point with band energies, 3 runs (41 atoms, 36 k-points, bands at 78 k-points): 30 to 36 s each on 16 vCPUs (AMD EPYC), summing to 99 s.", "Together these used 3.4 vCPU-hours."]}}